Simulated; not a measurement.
{"formula": "C14H17NO2S3", "space_group": "P-1", "property": "electric field gradients and quadrupole couplings", "method": {"name": "r²SCAN+rVV10", "program": "dft", "known_error": "In our tests on 74 crystals, 83 quadrupole couplings of various elements lay typically 10% from the measured ones, and within 25% four times in five, though small ones can be far off."}, "notes": ["The gradients are for atoms at rest. Vzz is the tensor's principal value of largest size. A coupling is the size of eQVzz/h, for the isotope's tabulated quadrupole moment Q (Stone, IAEA, INDC(NDS)-0833, 2021). A site's number counts its element's sites in the structure's order.", "Our tests had no ²H, and no ¹⁴N in a molecule. Where water or a CH₃, NH₃ or NH₄ group turns, a measured coupling is an average, and can be far smaller.", "The remaining notes are on the crystal's structure and ground state.", "In a crystal of molecules, the gap in r²SCAN+rVV10 was typically 35 to 45% narrower than by G₀W₀ in our tests."], "caution": "Some of these results are doubtful; see the notes after them.", "structure": {"cell": {"a": 8.443, "b": 9.553, "c": 9.601, "alpha": 103.86, "beta": 90.07, "gamma": 107.44}, "sites": [["C", "2i", 0.0114, 0.2604, 0.3809], ["C", "2i", 0.029, 0.1258, 0.2955], ["C", "2i", 0.0767, 0.9483, 0.8296], ["C", "2i", 0.1104, 0.6815, 0.6554], ["C", "2i", 0.1601, 0.0639, 0.3366], ["C", "2i", 0.198, 0.8911, 0.8689], ["C", "2i", 0.2113, 0.458, 0.9205], ["C", "2i", 0.2153, 0.7588, 0.7797], ["C", "2i", 0.3243, 0.6026, 0.3407], ["C", "2i", 0.3415, 0.5575, 0.1805], ["C", "2i", 0.3396, 0.6823, 0.1083], ["C", "2i", 0.4735, 0.7412, 0.4065], ["C", "2i", 0.4869, 0.8685, 0.3326], ["C", "2i", 0.4899, 0.8196, 0.1686], ["H", "2i", 0.0659, 0.0539, 0.8956], ["H", "2i", 0.0928, 0.3185, 0.4785], ["H", "2i", 0.127, 0.579, 0.5887], ["H", "2i", 0.1308, 0.9438, 0.2831], ["H", "2i", 0.1728, 0.0786, 0.453], ["H", "2i", 0.2242, 0.7121, 0.1303], ["H", "2i", 0.2069, 0.6285, 0.359], ["H", "2i", 0.2809, 0.1238, 0.3046], ["H", "2i", 0.2814, 0.9516, 0.9646], ["H", "2i", 0.3225, 0.5096, 0.3888], ["H", "2i", 0.4135, 0.2932, 0.6046], ["H", "2i", 0.3816, 0.9124, 0.3579], ["H", "2i", 0.3958, 0.2085, 0.8599], ["H", "2i", 0.4004, 0.0365, 0.6253], ["H", "2i", 0.4592, 0.5326, 0.163], ["H", "2i", 0.4624, 0.7802, 0.5216], ["H", "2i", 0.4887, 0.9137, 0.1242], ["O", "2i", 0.406, 0.5892, 0.6952], ["O", "2i", 0.4811, 0.1727, 0.1157], ["N", "2i", 0.3236, 0.6034, 0.9503], ["S", "2i", 0.1114, 0.3494, 0.7661], ["S", "2i", 0.1793, 0.3933, 0.0754], ["S", "2i", 0.3814, 0.6968, 0.8184]], "relaxed_in": "r²SCAN+rVV10", "starting_structure": "a measured one from the Crystallography Open Database"}, "values": {"sites": {"C1": {"Vzz_1e21_V_per_m2": 2.76, "asymmetry": 0.04}, "C2": {"Vzz_1e21_V_per_m2": 3.7, "asymmetry": 0.16}, "C3": {"Vzz_1e21_V_per_m2": 2.8, "asymmetry": 0.03}, "C4": {"Vzz_1e21_V_per_m2": 3.29, "asymmetry": 0.24}, "C5": {"Vzz_1e21_V_per_m2": 0.83, "asymmetry": 0.4}, "C6": {"Vzz_1e21_V_per_m2": 3.22, "asymmetry": 0.24}, "C7": {"Vzz_1e21_V_per_m2": -2.42, "asymmetry": 0.95}, "C8": {"Vzz_1e21_V_per_m2": -2.13, "asymmetry": 0.4}, "C9": {"Vzz_1e21_V_per_m2": 1.03, "asymmetry": 0.57}, "C10": {"Vzz_1e21_V_per_m2": 2.72, "asymmetry": 0.3}, "C11": {"Vzz_1e21_V_per_m2": 4.07, "asymmetry": 0.2}, "C12": {"Vzz_1e21_V_per_m2": -0.66, "asymmetry": 0.99}, "C13": {"Vzz_1e21_V_per_m2": 0.55, "asymmetry": 0.68}, "C14": {"Vzz_1e21_V_per_m2": 1.2, "asymmetry": 0.62}, "H1": {"Vzz_1e21_V_per_m2": 2.84, "asymmetry": 0.07, "isotope": "2H", "quadrupole_coupling_size_MHz": 0.196, "highest_NQR_line_MHz": 0.15}, "H2": {"Vzz_1e21_V_per_m2": 2.78, "asymmetry": 0.07, "isotope": "2H", "quadrupole_coupling_size_MHz": 0.192, "highest_NQR_line_MHz": 0.148}, "H3": {"Vzz_1e21_V_per_m2": 2.89, "asymmetry": 0.06, "isotope": "2H", "quadrupole_coupling_size_MHz": 0.199, "highest_NQR_line_MHz": 0.153}, "H4": {"Vzz_1e21_V_per_m2": 2.76, "asymmetry": 0.04, "isotope": "2H", "quadrupole_coupling_size_MHz": 0.191, "highest_NQR_line_MHz": 0.145}, "H5": {"Vzz_1e21_V_per_m2": 2.79, "asymmetry": 0.04, "isotope": "2H", "quadrupole_coupling_size_MHz": 0.193, "highest_NQR_line_MHz": 0.146}, "H6": {"Vzz_1e21_V_per_m2": 2.49, "asymmetry": 0.06, "isotope": "2H", "quadrupole_coupling_size_MHz": 0.172, "highest_NQR_line_MHz": 0.132}, "H7": {"Vzz_1e21_V_per_m2": 2.69, "asymmetry": 0.02, "isotope": "2H", "quadrupole_coupling_size_MHz": 0.186, "highest_NQR_line_MHz": 0.14}, "H8": {"Vzz_1e21_V_per_m2": 2.73, "asymmetry": 0.03, "isotope": "2H", "quadrupole_coupling_size_MHz": 0.189, "highest_NQR_line_MHz": 0.143}, "H9": {"Vzz_1e21_V_per_m2": 2.8, "asymmetry": 0.06, "isotope": "2H", "quadrupole_coupling_size_MHz": 0.193, "highest_NQR_line_MHz": 0.148}, "H10": {"Vzz_1e21_V_per_m2": 2.75, "asymmetry": 0.02, "isotope": "2H", "quadrupole_coupling_size_MHz": 0.19, "highest_NQR_line_MHz": 0.144}, "H11": {"Vzz_1e21_V_per_m2": 2.68, "asymmetry": 0.02, "isotope": "2H", "quadrupole_coupling_size_MHz": 0.185, "highest_NQR_line_MHz": 0.14}, "H12": {"Vzz_1e21_V_per_m2": 2.73, "asymmetry": 0.02, "isotope": "2H", "quadrupole_coupling_size_MHz": 0.189, "highest_NQR_line_MHz": 0.143}, "H13": {"Vzz_1e21_V_per_m2": 2.7, "asymmetry": 0.03, "isotope": "2H", "quadrupole_coupling_size_MHz": 0.186, "highest_NQR_line_MHz": 0.141}, "H14": {"Vzz_1e21_V_per_m2": 2.75, "asymmetry": 0.02, "isotope": "2H", "quadrupole_coupling_size_MHz": 0.19, "highest_NQR_line_MHz": 0.144}, "H15": {"Vzz_1e21_V_per_m2": 2.65, "asymmetry": 0.03, "isotope": "2H", "quadrupole_coupling_size_MHz": 0.183, "highest_NQR_line_MHz": 0.139}, "H16": {"Vzz_1e21_V_per_m2": 2.79, "asymmetry": 0.02, "isotope": "2H", "quadrupole_coupling_size_MHz": 0.193, "highest_NQR_line_MHz": 0.146}, "H17": {"Vzz_1e21_V_per_m2": 2.77, "asymmetry": 0.03, "isotope": "2H", "quadrupole_coupling_size_MHz": 0.192, "highest_NQR_line_MHz": 0.145}, "O1": {"Vzz_1e21_V_per_m2": 11.4, "asymmetry": 0.14, "isotope": "17O", "quadrupole_coupling_size_MHz": 7.06, "highest_NQR_line_MHz": 2.11}, "O2": {"Vzz_1e21_V_per_m2": 11.6, "asymmetry": 0.15, "isotope": "17O", "quadrupole_coupling_size_MHz": 7.16, "highest_NQR_line_MHz": 2.14}, "N": {"Vzz_1e21_V_per_m2": -9.07, "asymmetry": 0.17, "Vzz_axis": "at 82° to its shortest bond (to C)", "isotope": "14N", "quadrupole_coupling_size_MHz": 4.48, "highest_NQR_line_MHz": 3.55}, "S1": {"Vzz_1e21_V_per_m2": -20.6, "asymmetry": 0.8, "isotope": "33S", "quadrupole_coupling_size_MHz": 34.5, "highest_NQR_line_MHz": 19.0}, "S2": {"Vzz_1e21_V_per_m2": -19.4, "asymmetry": 0.95, "isotope": "33S", "quadrupole_coupling_size_MHz": 32.5, "highest_NQR_line_MHz": 18.5}, "S3": {"Vzz_1e21_V_per_m2": 7.0, "asymmetry": 0.12, "isotope": "33S", "quadrupole_coupling_size_MHz": 11.7, "highest_NQR_line_MHz": 5.89}}}, "ground_state": {"method": "r²SCAN+rVV10", "program": "dft", "energy_above_hull_meV_per_atom": 175, "magnetic_order": "none"}, "notes_on_the_results": {"notes": ["By Löwdin's projections, N's p orbital along the axis of Vzz holds 1.62 electrons, and the two across it 1.20 each on average. These counts move charge from anions to cations, so they compare only between sites with like neighbours, and to about 0.03 electron. In our tests such counts followed large changes of a gradient, but not always those of about 10%.", "Where the asymmetry is near 1, Vzz's sign and axis say little.", "The remaining notes are on the crystal's structure and ground state.", "Its volume ends 6% smaller than in the measured structure from which it began. The calculation leaves out thermal and zero-point expansion."]}, "run_times": {"this_property": ["r²SCAN+rVV10 single point with electric field gradients (74 atoms, 64 k-points): 46 s on 16 vCPUs (Intel Xeon).", "r²SCAN+rVV10 single point (74 atoms, 64 k-points): 96 s on 16 vCPUs (Intel Xeon).", "Together these used 38 vCPU-minutes."]}}